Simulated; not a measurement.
{"formula": "Fr2TcF6", "space_group": "P-3m1", "property": "lattice thermal conductivity", "of": {"temperature_K": 600}, "method": {"name": "the phonons' Boltzmann equation with three-phonon, four-phonon and isotope scattering but none by spins, and wave-like tunnelling between branches, on forces from r²SCAN", "program": "The DFT code, phono3py 4.13 and FourPhonon 1.3, with our own scripts for the force constants", "known_error": "In our tests near 300 K, some in PBEsol, crystals that were too anharmonic for this method or had imaginary modes came out at 0.3 to 4 times the measured value."}, "notes": ["The crystal is taken as perfectly ordered, and any mixing of its elements on one kind of site, as in a solid solution, would usually lower the conductivity, and greatly if their masses differ widely.", "Fr and Tc are each taken as one isotope, and the defects that radioactive decay leaves in a real crystal, which lower its conductivity, are left out.", "Wavevectors q are in the reciprocal axes of the conventional cell.", "The vibrations are calculated without spin–orbit coupling, which can shift them with such heavy atoms.", "The remaining notes are on the crystal's structure and ground state.", "Nearly all the compounds of Fr from which the hull is built are copies of like elements' compounds, so a missing competing phase is likelier than usual.", "r²SCAN can choose the wrong magnetic order, or give one to a crystal that really has none."], "caution": "Some of these results are doubtful; see the notes after them.", "structure": {"cell": {"a": 6.397, "c": 5.082}, "sites": [["Fr", "2d", "1/3", "2/3", 0.2975], ["Tc", "1a", 0, 0, 0], ["F", "6i", 0.1464, 0.8536, 0.7877]], "relaxed_in": "r²SCAN", "starting_structure": "a guess, made by putting other elements into another crystal's structure, with its cell estimated from like compounds, by learned potentials and a fit to DFT's volumes"}, "values": {"conductivity_W_per_m_K": null}, "ground_state": {"method": "r²SCAN", "program": "dft", "energy_above_hull_meV_per_atom": 0, "magnetic_order": "antiferromagnetic", "kind_of_order_is_decided_in_this_method": false}, "notes_on_the_results": {"notes": ["The conductivity isn't settled, since at 600 K the calculated widths of its phonons are on average 22.8% of their frequencies, counting none as over 100%, and we trust this perturbation theory only up to 8%. Without four-phonon scattering, whose calculated rates are unsure once they are so high, the mean width would be 4.9%. The fitted force constants give no imaginary phonon.", "The solution itself came to 0.56 W/(m K), as a mean over directions. That and the figures below may be far off, and count as no values. In our tests, crystals that were too anharmonic mostly came out at 0.4 to 0.9 times their measured conductivities, but CuI at 4 times. The force constants were fitted to the forces in 52 randomly displaced supercells, with Born charges found by perturbation theory with PBEsol+U, on the crystal as relaxed in that, with a U of 3.5 eV on Tc.", "By direction, the solution came to 0.59 W/(m K) in the plane of a and b, and 0.50 along c.", "The forces are those of the antiferromagnetic state that was calculated, at 0 K. Its spins then have less symmetry than the crystal, so the fit averages the force constants over their domains, and misses the harmonic forces by 0.5%. Heat that the spins carry is left out, and so is their scattering of phonons. That scattering would lower the lattice's part, above all where the spins are disordered. In our test at 300 K, MnF₂, MnO and MnTe, and NiO and Fe₂O₃ with a U, came out at 0.7 to 1.4 times their measured conductivities, but Cr₂O₃ at 3.4 times.", "The heat capacity is 1.99 MJ/(m³ K). In displacements as large as classical thermal motion's, the cubic forces are 30% of the harmonic ones. The strongest bonds set that figure, which says little of a loosely held atom. Over all the modes, most of which carry little heat, the phonons' widths are on average 22.8% of their frequencies, and would be 4.9% without four-phonon scattering. Four-phonon collisions make 32% of the scattering of those that carry the heat.", "Half of the heat is carried by phonons below 30 cm⁻¹, and nine tenths below 102, in a spectrum that reaches 599 and whose widest gap runs from 276 to 500. Half is carried by free paths of over 3.2 nm, in modes that hold 1.5% of the heat capacity. Half is carried by phonons that are faster than 1.3 km/s, and half by those that live longer than 2.1 ps. These medians follow whichever modes still carry the heat, so more scattering can raise them.", "By frequency, in steps of 100 cm⁻¹ from zero, the shares of the heat are 90, 1, 4, 0, 0 and 5%. By branch, counted from the lowest at each wavevector, the first 6 carry 21, 26, 24, 5, 4 and 6%, and the other 21 together 14%.", "These are the 8 modes with the largest shares of the heat on this mesh of 1,053 wavevectors, each with its number of equivalent wavevectors, its frequency, speed and lifetime, and their joint share: branch 3 at q = (1/9, 0, 0), ×6, 18 cm⁻¹, 2.7 km/s, 5.9 ps, 4.5%; branch 2 at q = (1/9, 0, 0), ×6, 9 cm⁻¹, 1.5 km/s, 15 ps, 3.3%; branch 3 at q = (0, 0, 1/13), ×2, 11 cm⁻¹, 2.1 km/s, 26 ps, 3.0%; branch 3 at q = (0, 1/9, 1/13), ×6, 23 cm⁻¹, 2.6 km/s, 3.9 ps, 2.2%; branch 3 at q = (1/9, 0, 1/13), ×6, 20 cm⁻¹, 2.3 km/s, 4.5 ps, 2.1%; branch 1 at q = (1/9, 0, 1/13), ×6, 11 cm⁻¹, 1.4 km/s, 11 ps, 1.9%; branch 3 at q = (1/9, 1/9, 1/13), ×12, 33 cm⁻¹, 2.4 km/s, 2.3 ps, 1.8%; branch 1 at q = (0, 1/9, 1/13), ×6, 10 cm⁻¹, 1.2 km/s, 15 ps, 1.7%. The modes nearest Γ also stand for the longer waves that the mesh misses, so their shares, and those of the lowest frequencies, depend on the mesh. The four-phonon rates are sampled at random, so the lifetime and share of a mode that is scattered mostly that way can be far off.", "It would be 37% higher without four-phonon scattering, the same with one isotope of each element, and the same by relaxation times, which treat every collision as resisting the flow. Tunnelling between modes gives 56% of it, or 0.32 W/(m K), which is left out of the shares of the heat above. Our own correction for the longest sound waves, which phono3py's mesh samples poorly, gives 4% of the conductivity. In grains of 100 nm, whose walls scatter every phonon, it is 0.55 W/(m K), or 98% as much. That includes 0.32 W/(m K) of tunnelling, which was calculated again with the walls' scattering added to the modes' widths. Of the heat in those grains, tunnelling aside, half is carried below 31 cm⁻¹ and nine tenths below 206, and the lowest three branches carry 69%. With tunnelling, the conductivity within such a grain is 0.58 W/(m K) along a, 0.58 along b and 0.48 along c. Tunnelling isn't calculated again for the mean values without four-phonon scattering and with one isotope of each element, but is held at 0.32 W/(m K).", "By the fitted force constants, the lowest optical mode at Γ is 44 cm⁻¹, moving the atoms mostly along c, with 100% of its kinetic energy on Fr; and the lowest mode of the waves that double the cell, at L, is 34 cm⁻¹, moving the atoms mostly perpendicular to c, with 80% of its kinetic energy on Fr and 10% on F. Under 40 cm⁻¹ the fit can be off by tens of cm⁻¹, and can hide a weak instability. A mode can be low because its atoms are heavy, so these shares needn't show which atom is held most loosely.", "At 600 K its phonons are strongly damped. Heat then also shifts their frequencies, which is left out, and can change the value by a third or more.", "A separate calculation of its harmonic spectrum, by frozen waves, found no imaginary mode at its own wavevectors.", "The remaining notes are on the crystal's structure and ground state.", "The magnetic order is undecided, since the lowest states are too close to rank with confidence.", "Without a U, the gap in r²SCAN of a compound with moments on an open d shell can be several times too narrow."]}, "run_times": {"this_property": ["Drawing of randomly displaced supercells: 1 s on 4 vCPUs (Intel Xeon).", "r²SCAN single point, 56 runs (spin-polarised): from 27 s (54 atoms, 4 k-points) to 5.1 min (90 atoms, 2×2×2 k-mesh) on 16 vCPUs (AMD EPYC), summing to 63 min.", "PBEsol+U single point (18 atoms, 24 k-points, spin-polarised): 10 s on 4 vCPUs (AMD EPYC).", "PBEsol+U single point (18 atoms, 108 k-points, spin-polarised): 11 s on 16 vCPUs (AMD EPYC).", "PBEsol+U relaxation (18 atoms, 24 k-points, spin-polarised, 6 steps): 27 s on 16 vCPUs (AMD EPYC).", "PBEsol+U single point with band energies, 2 runs (18 atoms, 108 k-points, spin-polarised): 14 s (bands at 10 k-points) and 16 s (bands at 65 k-points) on 16 vCPUs (AMD EPYC).", "PBEsol+U DFPT permittivity and Born charges with their ground state (18 atoms, 36 k-points, spin-polarised): 80 s on 16 vCPUs (AMD EPYC).", "phono3py and FourPhonon, phonon Boltzmann transport with three-phonon scattering and randomly sampled four-phonon processes, after a fit of force constants to given forces (9 atoms, 1,053 three-phonon q-points): 4.9 min on 16 vCPUs (AMD EPYC).", "Together these used 19 vCPU-hours."]}}